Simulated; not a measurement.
{"formula": "Sr2ZnMoN4", "space_group": "Pmmn", "property": "spin–orbit splittings at the band edges", "method": {"name": "r²SCAN with spin–orbit coupling", "program": "dft", "known_error": "In our tests on 11 semiconductors with no atom heavier than tellurium, r²SCAN's split-off energies were typically 5% under the measured ones (in Carrier and Wei, arXiv:cond-mat/0403409), while its gaps are usually too narrow, and its spin splittings have had only one test against measurement (Sakano et al., arXiv:1205.3005)."}, "notes": ["The bands, and so the gap, were made self-consistent with spin–orbit coupling, with no atom moved.", "The crystal has an inversion, which with time reversal keeps every level twofold, so no band's spins are split.", "Coordinates of k are in the reciprocal axes of the conventional cell.", "The remaining notes are on the crystal's structure and ground state.", "The gap in r²SCAN is typically 20 to 30% too narrow, by our tests."], "values": {"r²SCAN_gap_without_the_coupling_eV": 1.71, "r²SCAN_gap_with_the_coupling_eV": 1.71, "valence_top_at": "near k = (0, 0.25, 0.5)", "conduction_bottom_at": "zone-boundary point k = (0, 0, 0.5)", "valence_spin_splitting_meV": 0, "valence_spin_splitting_coefficient_α_eV_Å": 0, "conduction_spin_splitting_meV": 0, "conduction_spin_splitting_coefficient_α_eV_Å": 0}, "structure": {"origin_choice": 2, "cell": {"a": 5.843, "b": 6.991, "c": 6.164}, "sites": [["Sr", "4e", 0.25, 0.0002, 0.2409], ["Zn", "2a", 0.25, 0.25, 0.7851], ["Mo", "2b", 0.25, 0.75, 0.8017], ["N", "4e", 0.25, 0.5183, 0.6475], ["N", "4f", 0.5026, 0.25, 0.0133]], "relaxed_in": "r²SCAN", "starting_structure": "a calculated one from the Alexandria database"}, "ground_state": {"method": "r²SCAN", "program": "dft", "energy_above_hull_meV_per_atom": 21, "magnetic_order": "none"}, "notes_on_the_results": {"notes": ["Without the coupling, neither edge is a threefold level that lies clear of the other bands, so no split-off energy is given."]}, "run_times": {"this_property": ["r²SCAN+SOC single point with band energies (16 atoms, 36 k-points, with a search for the band edges over many further k-points): 15 s on 16 vCPUs (AMD EPYC)."]}}